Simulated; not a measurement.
{"step": "Ru(EtCp)2* → Ru(EtCp)* + (EtCp)*", "covered_by": "CO*, 10 in the cell, or 5.9 a nm²", "abbreviations": {"EtCp": "ethylcyclopentadienyl, C7H9"}, "face": "Ru(10-15)", "about": "Part of a network of reactions for the thermal atomic layer deposition of Ru on itself. The slab was cut from the crystal at rev-vdW-DF2's lattice (a = 2.711, c = 4.276 Å), and is 7.2 Å thick, with its lowest 50% of atoms held. It has narrow (0001) terraces, between steps of both close-packed sorts. In rev-vdW-DF2's tests of this slab with Cl, CO and an adatom, a finer k-mesh than the energies' moved an energy of adsorption by up to 0.01 eV (0.6%), a wider cell (where the site was the same) by 0.01 eV (0.6%), and more held layers by 0.13 eV (7.0%), where the percentages are of those energies' mean size.", "method": "Plane-wave PAW DFT in our DFT code. rev-vdW-DF2 made the structures and vibrations, from starts that learned potentials proposed, and r²SCAN+rVV10, optB88-vdW and RPBE are single points on those structures. optB88-vdW is close kin to rev-vdW-DF2, so their agreement shows little. RPBE has no dispersion, so it binds large fragments too weakly, to the slab and to each other. A star marks what is adsorbed. Energies are electronic, with no zero-point energy unless they say so. PET-MAD ran with D3 dispersion. The slab is Ru100, with its lowest 50 atoms held, in a cell of 1.69 nm² by 27.5 Å, with a dipole correction. Its k-mesh is 2×2 shifted for structures and 2×2 shifted for energies, which are extrapolated from a Gaussian smearing of 0.2 eV. Each energy had a search for lower electronic states. rev-vdW-DF2's also tested for a magnet, and the other methods have spin only where it found one. In a bond or a structure the slab's atoms are marked (s) and the layer's (l), and z is from the slab's highest atom under the layer alone. Atoms count as bonded within 1.22 times the sum of their covalent radii plus 0.1 Å, and hollows of different stacking aren't told apart. Wavenumbers are with the slab held still, so by the reduced mass the stretch of a bond to one of its atoms is too low, by up to about half where that atom is much the lighter. The layer is held still too, so the stretch of a heavy atom's bond to one of its light atoms can be several times too low. The layer's copies are spectators, and whatever the equation names is added to them. Every structure has that same count, which stay whole on the slab but are arranged anew, and its energy is taken against the layer alone, as its own search arranged it, which needn't be the lowest way. What is added can squeeze the spectators into the rest of a small cell, which can cost more than on a wide face at this coverage. Only a metal atom that is added, bare or in a complex, may bond to spectators, and not if one of its ligands is their like. Any other bond to one counts as another species, and so as another step. Whether such a layer would form, or last at a process's temperature, isn't tested here. Each reactant and product is at its lowest found, in a cell of its own with the whole layer. But Ru(EtCp)2* was sought by landing the free molecule, so a lower form may lie behind a barrier. A path may pass through such a form, and the values still count from the given one.", "the_layer_alone_in_rev-vdW-DF2": {"copies_by_their_bonds": {"C to 2 Ru": 10}}, "search": "The learned potential PET-MAD began 32 scans, tried tops in 64 further arrangements of the spectators, and refined the lowest. Another search began from a low pose of Ru(EtCp)2* that DFT had relaxed. DFT tried only the lowest few paths, and a lower one may exist. Moves between sites, of the spectators too, are taken to be faster than the step.", "known_errors": ["Against 15 barriers of small molecules on Ru, Rh, Ir and NiAl, derived from measurements (three are those of functionals that match molecular beams, one of them RPBE), the mean absolute error was 0.41 eV (46% of the mean size) in rev-vdW-DF2, 0.50 (55%) in r²SCAN+rVV10, 0.35 (39%) in optB88-vdW and 0.16 (18%) in RPBE. On average rev-vdW-DF2 put the 7 from the gas 0.56 eV (77%) too low, the 5 splittings on the surface 0.29 eV (31%) too low and the 3 recombinations 0.28 eV (22%) too high. In rev-vdW-DF2, 29 differences between them of over 0.2 eV (0.87 on average) were 58% off, and 86% had the right sign. So rev-vdW-DF2 missed our pass mark (0.2 eV and 25%, with differences under 50% off and 85% right in sign). RPBE met it. Trends between faces are barely tested. No measured case had a halogen, a precursor or a large ligand, or was on Mo or a silicide.", "In all 26 whole reactions that were checked against tabulated enthalpies (of metal halides, carbonyls and RuO₄), all four methods put the way from the gaseous precursor to the film too far uphill, by a mean 1.6 to 1.9 eV a molecule (47% to 57% of the mean size). Their spread doesn't show this error, and how it's shared among the steps is unknown.", "That check is of clean faces. Among spectators only two values were checked, water's binding among O on Ru and CO's barrier to burning among O on Rh (with 0.44 of a layer, against the measured 0.5), and the mean absolute error was 0.18 eV (20% of the mean size) in rev-vdW-DF2, 0.33 (37%) in r²SCAN+rVV10, 0.18 (21%) in optB88-vdW and 0.27 (30%) in RPBE. These are too few for a pass.", "A lower arrangement may exist. A fragment that is no step's reactant has seldom had such a start.", "Of 161 random states and tops on covered faces, a search twice as long from another seed found one lower by over 0.1 eV for 29 (18%), by 1.12 eV at most, and only a higher one for 25. It found one for 1 of the 2 that had none.", "In 14 random cases with no spin in the narrower cells, VASP's r²SCAN+rVV10 gave the saddles' heights over their two ends within 0.008 eV of this program's on average (1.0% of their mean size), and 0.04 eV at worst."], "outcome": "The top is a saddle that was converged on DFT's forces, with a negative curvature along its mode. DFT relaxations from its two sides gave the structures before and after it. Those could stop at 0.05 eV/Å, so either may be a shelf and no true minimum.", "top_above_the_reactants_eV": {"covered": {"rev-vdW-DF2": 0.1, "r²SCAN+rVV10": 0.12, "optB88-vdW": 0.07, "RPBE": 0.07, "range": "0.05 eV, of values near zero (0.05 eV without RPBE)"}, "clean": {"rev-vdW-DF2": 0.05, "r²SCAN+rVV10": 0.08, "optB88-vdW": 0.0, "RPBE": 0.0}}, "top_above_the_free_molecule_eV": {"covered": {"rev-vdW-DF2": -2.88, "r²SCAN+rVV10": -3.4, "optB88-vdW": -2.99, "RPBE": 0.96, "range": "4.36 eV, 170% of their mean size (0.52 eV without RPBE)", "signs": "differ, but only by RPBE's"}, "clean": {"rev-vdW-DF2": -3.02, "r²SCAN+rVV10": -3.56, "optB88-vdW": -2.86, "RPBE": 0.29}}, "rise_of_the_top_from_the_clean_face_eV": {"rev-vdW-DF2": 0.13, "r²SCAN+rVV10": 0.16, "optB88-vdW": -0.13, "RPBE": 0.67, "range": "0.80 eV, 294% of their mean size (0.29 eV without RPBE)", "signs": "differ"}, "rates": {"about": "By transition-state theory, at kT/h over the highest in free energy of the top and the two sides, with no tunnelling, diffusion or count of equivalent paths. Where two fragments meet, a constant is per site, and is to be multiplied by both coverages. The adsorbate's atoms vibrate harmonically on a rigid slab, with imaginary modes and those under 50 cm⁻¹ raised to that, which understates the entropy of what is loosely bound. They leave out the layer's own vibrations and the entropy of its arrangements. The products apart have no energy here, so no rise to them is counted.", "°C": [200, 300, 400], "forward": {"rev-vdW-DF2_zero_point_change_to_the_top_eV": 0.0, "rev-vdW-DF2_prefactor_over_the_top_at_300_°C_per_s": "2.8e+12", "log10_rate_constant_per_s": {"rev-vdW-DF2": [11.4, 11.6, 11.7], "r²SCAN+rVV10": [11.2, 11.4, 11.6], "optB88-vdW": [11.7, 11.8, 11.9], "RPBE": [11.7, 11.8, 11.9], "range": [0.5, 0.4, 0.3], "range_without_RPBE": [0.5, 0.4, 0.3]}}, "from_the_gas": {"about": "Of an ideal gas that is trapped at every collision, and then either leaves or takes this step, on 15 sites a nm². It assumes a free way to where the path begins, which may be a ready hole in the layer, so the real chance may be orders of magnitude lower.", "collisions_per_site_and_s_at_10_Pa": [4800.0, 4300.0, 4000.0], "log10_chance_per_collision_if_the_way_in_is_free": {"rev-vdW-DF2": [0.0, 0.0, 0.0], "r²SCAN+rVV10": [0.0, 0.0, 0.0], "optB88-vdW": [0.0, 0.0, 0.0], "RPBE": [-16.0, -14.2, -12.8], "range": [16.0, 14.2, 12.8], "range_without_RPBE": [0.0, 0.0, 0.0]}}}, "in_rev-vdW-DF2": {"apart": {"Ru(EtCp)2*": "Ru to 3 Ru; C to 1 Ru (×5)"}, "along_the_path": {"before": {"eV_against_the_top_on_the_structures_mesh": -0.11, "parting_Ru1–C26_Å": 2.29, "bonded": "Ru to 3 Ru; C to 1 Ru (×5)"}, "top": {"eV_against_the_top_on_the_structures_mesh": 0.0, "parting_Ru1–C26_Å": 2.53, "bonded": "Ru to 3 Ru; C to 1 Ru (×5)"}, "after": {"eV_against_the_top_on_the_structures_mesh": -1.18, "parting_Ru1–C26_Å": 4.29, "bonded": "Ru to 5 Ru; C to 1 Ru (×5)"}}, "at_the_top": {"bonds_to_the_slab_Å": {"Ru1–Ru(s)": [2.52, 2.64, 3.09], "C25–Ru(s)": [2.38], "C26–Ru(s)": [2.12], "C28–Ru(s)": [2.21], "C30–Ru(s)": [2.32], "C32–Ru(s)": [2.17]}, "own_bonds_Å": {"C2–C6": 1.52, "Ru1–C9": 2.3, "C6–C9": 1.5, "Ru1–C10": 2.23, "C9–C10": 1.43, "Ru1–C12": 2.21, "C10–C12": 1.43, "Ru1–C14": 2.24, "C12–C14": 1.44, "Ru1–C16": 2.28, "C9–C16": 1.44, "C14–C16": 1.42, "C18–C22": 1.53, "C22–C25": 1.51, "Ru1–C26": 2.53, "C25–C26": 1.47, "Ru1–H27": 1.91, "C26–C28": 1.49, "C28–C30": 1.46, "C25–C32": 1.45, "C30–C32": 1.44}, "bader_charge_e": 0.21, "bader_charges_e": {"Ru1": 0.38, "C2": 0.03, "C6": 0.06, "C9": -0.08, "C10": -0.09, "C12": -0.1, "C14": -0.07, "C16": -0.09, "C18": 0.02, "C22": 0.05, "C25": -0.1, "C26": -0.21, "C28": -0.12, "C30": -0.12, "C32": -0.12}, "work_function_eV": {"the_layer_alone": 6.59, "with_it": 5.15}, "wavenumbers_cm-1": "39i 59 76 79 83 93 97 103 116 127 128 158 164 216 221 233 237 292 294 326 346 355 376 420 426 540 553 560 572 611 614 729 748 754 771 793 800 802 804 812 833 853 878 885 900 940 965 971 974 1013 1023 1025 1038 1042 1049 1054 1060 1099 1177 1194 1205 1219 1229 1253 1275 1300 1301 1326 1347 1350 1356 1358 1371 1389 1405 1414 1420 1434 1446 1453 1456 2565 2845 2876 2922 2925 2956 2974 2993 3018 3027 3035 3065 3080 3100 3143 3161 3170 3178", "to_the_nearest_spectators_Å": ["H7–O(l) 2.40", "H15–C(l) 2.43", "H11–C(l) 2.55"], "structure_Å": "Ru1 0.00 0.00 1.40; C2 0.71 -1.76 5.17; H3 1.40 -2.31 5.81; H4 0.30 -2.48 4.44; H5 -0.13 -1.41 5.79; C6 1.43 -0.61 4.47; H7 2.29 -0.98 3.89; H8 1.89 0.05 5.23; C9 0.58 0.27 3.61; C10 1.10 1.34 2.80; H11 2.15 1.59 2.70; C12 0.00 2.05 2.23; H13 0.06 2.97 1.65; C14 -1.21 1.40 2.67; H15 -2.22 1.74 2.48; C16 -0.85 0.30 3.50; H17 -1.55 -0.38 3.99; C18 -2.47 -4.95 2.34; H19 -2.69 -5.08 1.26; H20 -1.95 -5.85 2.68; H21 -3.42 -4.87 2.88; C22 -1.63 -3.68 2.55; H23 -1.48 -3.54 3.64; H24 -2.20 -2.79 2.21; C25 -0.28 -3.68 1.89; C26 0.50 -2.47 1.56; H27 0.40 -1.63 2.31; C28 1.90 -2.90 1.24; H29 2.74 -2.26 1.52; C30 1.95 -4.33 1.51; H31 2.88 -4.87 1.71; C32 0.65 -4.79 1.93; H33 0.46 -5.73 2.46; Ru(s) -0.70 1.85 -0.97; Ru(s) 0.61 -0.42 -1.00; Ru(s) -2.06 -0.26 -0.23; Ru(s) -0.65 -2.64 -0.21; Ru(s) 1.86 -2.84 -0.97; Ru(s) 0.60 -5.12 -0.22; O(l) 4.09 -0.01 2.64; C(l) -3.60 0.41 0.98; C(l) 3.88 2.86 1.35"}}, "notes": ["In RPBE the reactant lies above the free molecule at this structure, so barriers and rates from that state mean little there."], "doubts": ["The barrier to getting through the layer from the gas has no estimate here, and may be what limits this step.", "Some of these results are doubtful; see the notes after them."], "notes_on_the_results": {"doubts": ["Ru(EtCp)2* has a ring that lies on the surface, and holds its Ru by only one carbon, so it's well on the way to splitting.", "Ru(EtCp)2* on the clean face has a ring that lies on the slab, and holds its Ru by only one carbon, so it's well on the way to splitting."]}, "run_times": ["a search for a fragment's layers with the learned potential PET-MAD (170 atoms): 7,143 s on 16 vCPUs (AMD EPYC).", "anneals by molecular dynamics, and relaxations with a learned potential, and not DFT (120 atoms): 60 s on one shared H100.", "relaxations with a learned potential, and not DFT (120 atoms): 2 s on one shared H100.", "rev-vdW-DF2 relaxation of a slab in our DFT code, 4 runs (120 atoms): 551 to 918 s each on 16 vCPUs (AMD EPYC, Intel Xeon).", "rev-vdW-DF2 single point on a slab in our DFT code, with a search for lower electronic states, 4 runs (120 to 153 atoms): 62 to 1,564 s each on 16 vCPUs (AMD EPYC, Intel Xeon).", "a search for a fragment's poses with the learned potential PET-MAD (133 atoms): 1,521 s on 16 vCPUs (AMD EPYC).", "a search for a step's saddles with the learned potential PET-MAD, 3 runs (133 to 153 atoms): 1,753 to 3,878 s each on 16 vCPUs (AMD EPYC, Intel Xeon).", "a search for a fragment's poses among spectators with the learned potential PET-MAD (153 atoms): 2,724 s on 16 vCPUs (Intel Xeon).", "rev-vdW-DF2 search for a saddle and its ends in our DFT code, with the learned potential PET-MAD choosing the steps, 2 runs (153 atoms): 4,021 to 6,783 s each on 16 vCPUs (AMD EPYC, Intel Xeon).", "r²SCAN+rVV10 single point on a slab in our DFT code, with a search for lower electronic states, 2 runs (120 to 153 atoms): 522 to 542 s each on 16 vCPUs (Intel Xeon).", "optB88-vdW single point on a slab in our DFT code, with a search for lower electronic states, 2 runs (120 to 153 atoms): 140 to 173 s each on 16 vCPUs (Intel Xeon).", "RPBE single point on a slab in our DFT code, with a search for lower electronic states, 2 runs (120 to 153 atoms): 72 to 145 s each on 16 vCPUs (Intel Xeon).", "rev-vdW-DF2 force constants of an adsorbate by finite differences in our DFT code, 6 runs (153 atoms): 1,959 to 3,348 s each on 16 vCPUs (Intel Xeon)."]}